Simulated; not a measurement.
{"formula": "Fe3Co", "space_group": "P4/nmm", "property": "Bader charges", "method": {"name": "r²SCAN, with Bader's analysis of the density", "program": "our DFT code", "known_error": "In our tests on over 100 crystals, our DFT code's and VASP's mean charges of an element differed by 0.01 e in the median, and by about 0.3 e at most, in perchlorates, where our DFT code's match a calculation with all the electrons."}, "notes": ["Sites are numbered by element in the order of the structure's list, and are given only where an element's atoms differ by 0.05 e or more.", "A Bader charge is not an oxidation state: in a salt it's usually smaller, and in an alloy it also counts how the atoms share the space.", "Our own script averages the atoms' charges, and gives any maximum of the density on a bond between two like atoms of a non-metal or metalloid to those atoms.", "Electrons between the atoms, as in an electride, count as an atom's unless the density has a maximum there.", "The remaining notes are on the crystal's structure and ground state.", "r²SCAN can give a metal moments that are too large, or that the real one lacks, and can choose the wrong order."], "values": {"mean_charges_e": {"Fe": 0.09, "Co": -0.26}, "charges_of_unlike_sites_e": {"Fe1": 0.0, "Fe2": 0.13, "Fe3": 0.13}, "mean_basin_volumes_Å3": {"Fe": 11.4, "Co": 11.9}}, "structure": {"origin_choice": 2, "cell": {"a": 2.831, "c": 11.488}, "sites": [["Fe", "2c", 0.25, 0.25, 0.0622], ["Fe", "2c", 0.25, 0.25, 0.5653], ["Fe", "2c", 0.25, 0.25, 0.81], ["Co", "2c", 0.25, 0.25, 0.3133]], "relaxed_in": "r²SCAN", "starting_structure": "a calculated one from the Alexandria database"}, "ground_state": {"method": "r²SCAN", "program": "our DFT code", "energy_above_hull_meV_per_atom": 0, "magnetic_order": "ferromagnetic"}, "run_times": {"this_property": ["Our DFT code, r²SCAN single point with Bader charges (8 atoms, 864 k-points, spin-polarised): 65 s on 4 vCPUs (AMD EPYC)."]}}